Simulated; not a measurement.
{"formula": "CoRu3", "space_group": "P-6m2", "property": "pair of antisites", "of": {"defect": "Co and Ru on each other's sites", "charge": 0}, "method": {"name": "r²SCAN supercell, relaxed in a fixed cell", "program": "dft", "known_error": "It wasn't checked against measurement; in seven tests a larger cell changed it by up to 0.34 eV, and may change it by more where the two atoms aren't neighbours or leave their sites."}, "notes": ["Two nearby atoms of unlike elements, from among Co and Ru, were exchanged in a ferromagnetic supercell of 48 atoms that repeats every 9.3 Å, and all atoms were relaxed in the fixed cell.", "An element's sites are numbered in the order in which the structure lists them.", "The remaining notes are on the crystal's structure and ground state.", "r²SCAN puts the magnetic metals Cr, Fe and Co too low in energy beside many of their compounds, so one that has been made can seem unstable, most of all where that element is among its competing phases.", "r²SCAN can give a metal moments that are too large, or that the real one lacks, and can choose the wrong order."], "structure": {"cell": {"a": 2.677, "c": 8.337}, "sites": [["Co", "1a", 0, 0, 0], ["Ru", "1b", 0, 0, 0.5], ["Ru", "2h", "1/3", "2/3", 0.2462]], "relaxed_in": "r²SCAN", "starting_structure": "an ordered model of a disordered alloy, made by putting other elements into a structure from the Materials Project or the Crystallography Open Database and relaxing it with the learned potential PET-OMat"}, "values": {"energy_to_exchange_two_nearby_atoms_eV": 0.07}, "ground_state": {"method": "r²SCAN", "program": "dft", "energy_above_hull_meV_per_atom": 108, "magnetic_order": "ferromagnetic"}, "notes_on_the_results": {"notes": ["The cheapest pair is Co–Ru2 (2.57 Å), whose exchange takes 0.07 eV.", "The mean distance to the atoms that were nearest to each site goes from 2.62 to 2.64 Å with Ru on Co's site (7 Co and 5 Ru, which end at 2.56 to 2.72 Å) and from 2.64 to 2.62 Å with Co on Ru2's site (10 Ru and 2 Co, which end at 2.54 to 2.70 Å).", "The exchanged atoms' moments: Co +1.6 μB, against +1.8 on its own site. Each is counted in a sphere whose size follows the atom's shortest bond, so part of a change can come from that. It changes the crystal's net moment by −0.27 μB.", "A learned potential (PET-OMat) gave DFT its first guesses, and found no other low minimum by pushing the atoms around this pair, leaving aside any in which it goes back. Also relaxed: Co–Ru1 (4.17 Å), 0.10 eV higher."]}, "run_times": {"this_property": ["The learned potential PET-OMat, relaxations of a supercell with an antisite pair (48 atoms, 2 defect positions): 18 s on 16 vCPUs (AMD EPYC).", "r²SCAN relaxation in a fixed cell, 4 runs (48 atoms, 3×3×3 k-mesh, spin-polarised): from 52 s to 3.2 min (both of those: 4 steps) on 16 vCPUs (AMD EPYC), summing to 8.0 min.", "r²SCAN single point, 8 runs (spin-polarised): from 46 s (48 atoms, 3×3×3 k-mesh) to 5.4 min (48 atoms, 245 k-points) on 16 vCPUs (AMD EPYC), summing to 15 min.", "r²SCAN single point (4 atoms, 324 k-points, spin-polarised): 11 s on 4 vCPUs (AMD EPYC).", "r²SCAN single point (48 atoms, 245 k-points, spin-polarised): 6.8 min on 32 vCPUs (AMD EPYC).", "Together these used 9.9 vCPU-hours.", "Its runs, timed or not, include those on the perfect crystal."]}}